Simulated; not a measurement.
{"formula": "InAlP2", "space_group": "P-4m2", "property": "doping limits", "method": {"name": "r²SCAN supercells of the charged native defects, at one k-point, corrected for their size, and set against HSE06's band edges, with the energies of some that come near setting a limit from a larger supercell of 96 atoms", "program": "VASP 6.6.1, with our DFT code for the band edges and the permittivity, and pydefect 0.10.1 for the correction", "known_error": "Where two crystals' limits differed by 0.75 eV or more, the one with the lower value had reached the higher measured carrier density in 26 of 26 p-type pairs, mostly against three oxides, and 36 of 47 n-type ones, and in wide gaps the limits can be too hopeful by 0.7 eV or more."}, "notes": ["The limits are from vacancies of In, Al and P; interstitial In, Al and P; the antisites P on Al, P on In, Al on P, In on P and In on Al. Net charges are in brackets, with any spin. With its electrons paired, each is taken at its usual charges, or, if it has none, at growing charges of both signs, up to one that is too great for it, and beyond 4 only as far as its ions' full charges lead. Unpaired electrons are tried where one of those states has a level for them. A listed state needn't be the defect's stable one anywhere in the gap, and at a high charge may include carriers that the host traps beside it. The supercell has 48 atoms, and its images lie 10.6 Å apart. There, at one mean-value k-point, away from Γ, VASP relaxed 71 defect structures with PBEsol, and then, with r²SCAN, each defect's best at each charge that it held. A relaxation stops, often at its first step in the second functional, once it is predicted to gain under 4 meV more in the first or 8 meV in the second, and that gain is counted. One that runs out of steps may have up to 50 meV left. The size correction (after Kumagai and Oba) uses a static permittivity of 10.9.", "A limit is the Fermi level at which the first of these native defects costs nothing, and says nothing of whether a dopant dissolves or is shallow.", "The remaining notes are on the crystal's structure and ground state.", "The gap in r²SCAN is typically 20 to 30% too narrow, by our tests."], "caution": "Some of these results are doubtful; see the notes after them.", "structure": {"cell": {"a": 4.017, "c": 5.693}, "sites": [["In", "1a", 0, 0, 0], ["Al", "1c", 0.5, 0.5, 0.5], ["P", "2g", 0, 0.5, 0.2725]], "relaxed_in": "r²SCAN", "starting_structure": "a calculated one, made by putting other elements into a structure from the Materials Project or the Crystallography Open Database and relaxing it with the learned potential PET-OMat"}, "values": {"host_band_gap_eV": 2.27, "p_type_limit_above_valence_band_eV": -0.17, "n_type_limit_below_conduction_band_eV": -0.26, "growth_for_these_limits": "the best for each doping"}, "ground_state": {"method": "r²SCAN", "program": "our DFT code", "energy_above_hull_meV_per_atom": 14, "magnetic_order": "none"}, "notes_on_the_results": {"notes": ["Aligned by the mean electrostatic potential, HSE06's valence-band top lies 0.28 eV below r²SCAN's, and its conduction-band bottom 0.08 eV above r²SCAN's, whose gap is 1.92 eV with the supercell's settings. The chemical potentials are bounded by the crystal's competing phases, calculated in our DFT code with r²SCAN at 0 K. Any lower form of its own formula is ignored. These energies put the crystal 14 meV per atom above its competing phases of other formulas, which is within the functional's error, so it is taken as level with them, which narrows the chemical potentials' range or fixes them.", "With r²SCAN, VASP also relaxed the defects that come within 0.2 eV of setting a limit in a larger supercell, of 96 atoms whose images lie 13.9 Å apart, and corrected them likewise. That changed their energies by −0.03 eV for interstitial Al (3+), −0.02 eV for P on In (2+), −0.03 eV for P on Al (2+), −0.13 eV for the Al vacancy (3−) and −0.11 eV for the In vacancy (3−). The results include those changes, while the structures and the other defects' energies are the first cell's. The first cell alone gave a p-type limit of −0.18 eV and an n-type limit of −0.30 eV. In our tests, doubling the cell once more moved such defects' pinning levels by 0.03 eV on average, either way, and by 0.16 at most.", "p-type limit: −0.17 eV, counted from the valence-band top into the gap, and so inside the band. Only with the Fermi level there would interstitial Al (3+) and P on In (2+) cost nothing. By HSE06's edges that is too near the edge to tell whether p-type doping is hindered. This is with chemical potentials, counted from the elements at 0 K, of −0.46 eV for In, −1.19 eV for Al and −0.30 eV for P, in equilibrium with solid AlP from the Materials Project and solid InP from the Materials Project.", "In that growth, with the Fermi level at the valence-band top, the formation energies, in the order in which the donors would pin it, are 0.50 eV for interstitial Al (3+), 0.34 eV for P on In (2+), 0.40 eV for P on Al (2+), 1.67 eV for interstitial In (3+), 1.72 eV for the P vacancy (3+), 2.07 eV for interstitial P (3+), 1.57 eV for interstitial Al (2+, spin 1/2), 1.86 eV for the P vacancy (2+, spin 1/2), 2.47 eV for interstitial P (2+, spin 1/2), 2.53 eV for interstitial In (2+, spin 1/2), 1.30 eV for P on Al (+, spin 1/2), 1.30 eV for P on In (+, spin 1/2), 1.70 eV for the P vacancy (+), 2.24 eV for interstitial P (+) and 3.18 eV for interstitial In (+). Where a defect costs more at a greater charge, by these energies it never takes that charge with the Fermi level in the gap. Interstitial Al (3+) has 4 P at 2.36 Å.", "n-type limit: −0.26 eV, counted from the conduction-band bottom into the gap, and so inside the band. Only with the Fermi level there would the Al vacancy (3−) cost nothing. By HSE06's edges that is too near the edge to tell whether n-type doping is hindered. This is with chemical potentials, counted from the elements at 0 K, of 0.00 eV for In, −0.74 eV for Al and −0.76 eV for P, in equilibrium with elemental In, solid AlP from the Materials Project and solid InP from the Materials Project.", "In that growth, with the Fermi level at the conduction-band bottom, the formation energies, in the order in which the acceptors would pin it, are 0.78 eV for the Al vacancy (3−), 1.02 eV for the In vacancy (3−), 2.30 eV for the P vacancy (3−), 1.56 eV for In on P (2−), 1.80 eV for the Al vacancy (2−, spin 1/2), 1.83 eV for the In vacancy (2−, spin 1/2), 2.01 eV for the P vacancy (2−, spin 1/2), 2.14 eV for Al on P (2−), 4.37 eV for interstitial P (3−), 1.75 eV for In on P (−, spin 1/2), 2.13 eV for the P vacancy (−), 4.29 eV for interstitial P (2−, spin 1/2), 2.54 eV for Al on P (−, spin 1/2) and 2.88 eV for interstitial P (−). Where a defect costs more at a greater charge, by these energies it never takes that charge with the Fermi level in the gap. Around the Al vacancy (3−), its 4 nearest P (at first 2.39 Å away) move about 0.1 Å inwards.", "In on Al (2−) and In on Al (−) are left out, since each doesn't hold that charge here, and gives electrons to the conduction band or to distant atoms. Whether a defect holds a charge was tested only in PBEsol or r²SCAN, so a state that is left out might be held with the Fermi level between r²SCAN's band edge and HSE06's. The n-type limit lies beyond r²SCAN's own band edge, so such a state could pin the Fermi level sooner.", "The remaining notes are on the crystal's structure and ground state.", "Another structure of this formula, one from Alexandria in space group I-42d, lies 14 meV per atom below the crystal."]}, "run_times": {"this_property": ["Our DFT code, r²SCAN single point (4 atoms, 96 k-points): 8 s on 4 vCPUs (Intel Xeon Platinum 8259CL).", "Our DFT code, HSE06 single point with band energies (4 atoms, 108 k-points, bands at 2 k-points): 9 s on 16 vCPUs (AMD EPYC).", "Our DFT code, r²SCAN single point with band energies (4 atoms, 245 k-points, bands at 4 k-points): 7 s on 4 vCPUs (AMD EPYC 7R43).", "Our DFT code, r²SCAN DFPT Γ-point phonons, permittivity and Born charges with their ground state (4 atoms, 150 k-points, 700-point k-mesh for the density and further k-points of its own for the field's response): 51 s on 4 vCPUs (Intel Xeon).", "pydefect, finite-size charge corrections, 105 runs: 1 to 3 s each on 4 vCPUs (AMD EPYC), summing to 3.7 min.", "Its runs, timed or not, include those on the perfect crystal, and any on an element, but not those behind its hull of competing phases."]}}